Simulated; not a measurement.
{"formula": "Ba2LaAg5S6", "space_group": "C2/m", "property": "point defect", "of": {"defect": "S vacancy", "site": ["S", "4i", 0.414, 0, 0.2574]}, "method": {"name": "HSE06 supercell at one k-point, with the atoms held where r²SCAN left them after a search in PBEsol, and corrected for its size", "program": "VASP 6.6.1, with our DFT code for the band gap and the permittivities, and pydefect 0.10.1 for the correction", "known_error": "Seven anion vacancies' levels were 0.5 eV from measured ones on average."}, "notes": ["The remaining notes are on the crystal's structure and ground state.", "r²SCAN puts Cu's and Ag's filled d levels too high, so such a compound's gap is typically 0.6 to 1.1 eV too narrow, and can close."], "caution": "Some of these results are doubtful; see the notes after them.", "structure": {"cell": {"a": 14.033, "b": 4.266, "c": 11.261, "beta": 94.75}, "sites": [["Ag", "2a", 0, 0, 0], ["Ag", "4i", 0.0195, 0, 0.2533], ["Ag", "4i", 0.3563, 0, 0.0358], ["Ba", "4i", 0.251, 0, 0.709], ["La", "2d", 0, 0.5, 0.5], ["S", "4i", 0.1322, 0, 0.4477], ["S", "4i", 0.1581, 0, 0.0996], ["S", "4i", 0.414, 0, 0.2574]], "relaxed_in": "r²SCAN", "starting_structure": "a measured one from the Crystallography Open Database"}, "values": {"host_band_gap_eV": 2.25, "stable_charges": [2, 0], "further_charges_may_be_stable": true, "transition_levels": [{"charges": "+2/0", "above_valence_band_eV": 0.87, "below_conduction_band_eV": 1.38}]}, "ground_state": {"method": "r²SCAN", "program": "our DFT code", "energy_above_hull_meV_per_atom": 0, "magnetic_order": "none"}, "notes_on_the_results": {"notes": ["From another starting structure this defect rearranged the whole cell, so a lower form exists, its energies are upper limits, and its levels may be wrong.", "Charges from +2 to 0 were calculated, in a supercell of 56 atoms whose images lie 9.5 Å apart. There, at one mean-value k-point, away from Γ, VASP relaxed eight defect structures with PBEsol, and then, with r²SCAN, the best at each charge that the defect held. A relaxation stops, often at its first step in the second functional, once it is predicted to gain under 4 meV more in the first or 8 meV in the second, and that gain is counted. One that runs out of steps may have up to 50 meV left. The size correction (after Kumagai and Oba) uses a static permittivity of 13.2 to 14.9 by axis. Of two sites it is on the one that is lowest at a charge of +2, by 0.42 eV in PBEsol. Its other charges were started only there, and on another site its levels may differ.", "VASP then ran HSE06 on three of the defect's structures and on the perfect cell, with the atoms held. Those are the states that were stable in r²SCAN or might become so, and the hybrid hasn't tested any other charge. The valence-band top is the perfect cell's highest level, moved by r²SCAN's step from its k-point to the true top, and the gap of 2.3 eV is HSE06's by our DFT code.", "As the Fermi level rises through the gap, the defect's charge seems to go from +2 to 0. (+2/0) lies 0.87 eV above the valence-band top and 1.38 eV below the conduction-band bottom. It takes more than one electron at once (negative U), and there the charge +1 lies 0.40 eV higher. No negative state was found to be stable in the gap.", "Counting from the valence-band top, the study from r²SCAN's energies, in the same gap, has (+2/0) at 0.72 eV.", "At a charge of +2, its 3 nearest Ag (at first 2.56 to 2.60 Å away) move about 0.5 Å outwards, and its nearest La (at first 2.89 Å away) moves about 0.25 Å outwards. At a charge of 0, its 3 nearest Ag (at first 2.56 to 2.60 Å away) move by 0.6 to 0.8 Å inwards, and its nearest La (at first 2.89 Å away) moves about 0.2 Å outwards.", "It didn't settle on every site, so a lower one may have been missed. Much of the conduction-band bottom lies on La, whose 4f levels r²SCAN misplaces, so the defect's levels are less sure than usual. No run was made at a negative charge, since the search stops where PBEsol shows no level of the defect's own for more electrons, so such a state isn't ruled out.", "The study in r²SCAN has these doubts, which the hybrid hasn't tested. A separate search, for the crystal's doping limits, found this defect lower, with a formation energy at the valence-band top of 3.93 eV at a charge of −1 and 6.27 eV at −2, though perhaps on another site. So a stable charge or a level may be missing or wrong here."]}, "run_times": {"this_property": ["Our DFT code, r²SCAN single point (14 atoms, 36 k-points): 9 s on 4 vCPUs (AMD EPYC 9R45).", "Our DFT code, HSE06 single point with band energies (14 atoms, 36 k-points, bands at 2 k-points): 2.4 min on 16 vCPUs (AMD EPYC).", "Our DFT code, r²SCAN single point with band energies (14 atoms, 60 k-points, bands at 4 k-points): 10 s on 4 vCPUs (AMD EPYC).", "Our DFT code, r²SCAN DFPT Γ-point phonons, permittivity and Born charges with their ground state (14 atoms, 60 k-points, further k-points of its own for the field's response): 69 s on 16 vCPUs (AMD EPYC).", "pydefect, finite-size charge corrections, 10 runs: 2 to 3 s each on 4 vCPUs (AMD EPYC), summing to 25 s.", "Its runs, timed or not, include those on the perfect crystal, and the semilocal search for the defect's structures."]}}